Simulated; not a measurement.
{"formula": "Ni3Mo2O8(TeO3)", "space_group": "C2/m", "property": "surface energy and band edges", "of": {"face": "(1 1 -1)", "termination": "O, with NiO at 0.20 Å, O at 0.39 Å and NiO2 at 0.72 Å beneath it as cut"}, "method": {"name": "r²SCAN+U (U = 2.4 eV on Ni and 2.7 eV on Mo) on a slab, with HSE06 for the band edges that are marked so", "program": "dft", "known_error": "Magnets with a gap are untested, and on ten faces of other crystals ionisation energies were on average 0.8 eV too low in r²SCAN and 0.4 eV off in HSE06, and up to 1.7 and 1.1 too low. No slab in those tests had a U."}, "notes": ["The slab was started in the crystal's magnetic order, and no other was tried at the face.", "The moments are sizes, for each element's outermost atoms, however deep those lie. Each is within a sphere whose radius is about 0.4 of its atom's shortest bond, so a change in that bond at the face changes the value by that alone.", "The cut breaks 11.2 Ni–O (2.03 to 2.10 Å) and 5.6 Mo–O (2.30 to 2.34 Å) bonds per nm², for the two new faces together.", "With a U, the d or f electrons at a face may have several states, and no other was sought.", "The slab is bare and stoichiometric. A learned potential (PET-OMat) chose its cut and starting positions, from which r²SCAN+U relaxed it, with its middle held. A reconstruction may have been missed.", "The values leave out spin–orbit coupling.", "The remaining notes are on the crystal's structure and ground state.", "In our tests on oxides of divalent Mn or Ni, the gap in r²SCAN with a U was mostly too narrow, by up to 1.8 eV.", "r²SCAN+U can choose the wrong magnetic order, or give one to a crystal that really has none."], "caution": "Some of these results are doubtful; see the notes after them.", "values": {"surface_energy_J_per_m2": 0.65, "ionisation_energy_eV": 6.93, "electron_affinity_eV": 3.97, "ionisation_energy_hse06_eV": 7.57, "electron_affinity_hse06_eV": 3.72, "gap_at_face_eV": 2.96, "tensile_surface_stress_averaged_over_directions_N_per_m": 1.0, "outer_atoms_move_out_from_slab_middle_A": {"O": 0.04}, "moment_within_spheres_of_topmost_atoms_μB": {"Ni": 1.65}, "their_moment_within_spheres_in_the_crystal_μB": {"Ni": 1.7}}, "structure": {"cell": {"a": 9.581, "b": 8.772, "c": 10.097, "beta": 103.41}, "sites": [["Ni", "4i", 0.2391, 0, 0.8901], ["Ni", "8j", 0.2379, 0.1755, 0.6322], ["Mo", "4g", 0, 0.2856, 0], ["Mo", "4i", 0.4667, 0, 0.2628], ["Te", "4i", 0.0841, 0, 0.3154], ["O", "4i", 0.1191, 0, 0.692], ["O", "4i", 0.3682, 0, 0.6052], ["O", "4i", 0.3943, 0, 0.0642], ["O", "8j", 0.1157, 0.1633, 0.9429], ["O", "8j", 0.1195, 0.3461, 0.1698], ["O", "8j", 0.1269, 0.3436, 0.6969], ["O", "8j", 0.1349, 0.1657, 0.4325]], "relaxed_in": "r²SCAN+U (U = 2.4 eV on Ni and 2.7 eV on Mo)", "starting_structure": "a measured one from the Crystallography Open Database", "slab": {"atoms": 204, "thickness_A": 17.4, "surface_cell": {"a": 11.03, "b": 12.99, "gamma": 96.0}}}, "ground_state": {"method": "r²SCAN+U", "program": "dft", "energy_above_hull_meV_per_atom": 0, "magnetic_order": "antiferromagnetic"}, "notes_on_the_results": {"notes": ["The surface stress isn't converged with thickness: a thinner slab gives 0.8 N/m.", "Another cut of this face gives 0.56 J/m²."]}, "run_times": {"this_property": ["The learned potential PET-OMat, first guess at the structure, which DFT may not use (68 atoms): 15 s on 4 vCPUs (AMD EPYC).", "The learned potential PET-OMat, screening and relaxations of candidate slabs, 6 runs: from 10 s (at most 96 atoms) to 11 min (at most 200 atoms, 6 faces) on 16 vCPUs, summing to 24 min.", "r²SCAN+U relaxation in a fixed cell, 8 runs (4 k-points, spin-polarised, cell with vacuum): from 2.2 min (136 atoms, 6 steps) to 12 min (204 atoms, 9 steps) on 16 vCPUs, summing to 44 min.", "r²SCAN+U single point, 15 runs (spin-polarised): from 26 s (68 atoms, 20 k-points) to 5.7 min (204 atoms, 4 k-points, cell with vacuum) on 16 vCPUs (AMD EPYC), summing to 37 min.", "r²SCAN+U single point with band energies, 5 runs (spin-polarised): from 16 s (68 atoms, 9 k-points, bands at 1 k-point) to 14 min (204 atoms, 4 k-points, bands at 14 k-points, cell with vacuum) on 16 vCPUs (AMD EPYC), summing to 47 min.", "HSE06 single point with band energies (68 atoms, 6 k-points, bands at 3 k-points, spin-polarised): 2.1 min on 32 vCPUs (AMD EPYC).", "HSE06 single point, 4 runs (136 atoms, spin-polarised, cell with vacuum): from 9.8 min (2 k-points) to 17 min (4 k-points) on 16 vCPUs (AMD EPYC), summing to 48 min.", "Together these used 55 vCPU-hours.", "These runs were for 4 cuts of its faces together."]}}